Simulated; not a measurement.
{"formula": "CrNi5", "space_group": "P-62m", "property": "optical response and colour of a metal", "method": {"name": "r²SCAN", "program": "dft", "known_error": "In our tests on 21 metals, its reflectance near 633 nm missed the measured one by 4 percentage points in the median, but by 19 to 28 in copper, TiN and AuAl₂, and in an earlier test by 38 in VN."}, "notes": ["The spectrum is that of independent particles, without local fields or spin–orbit coupling. The free electrons' damping isn't calculated, but taken as 0.1 eV. The transitions between bands are smeared by 0.1 eV, and their lifetimes, which would smooth peaks and dips, are left out.", "A reflectance is a flat surface's at normal incidence, and the colour is that of its mirror reflection in daylight. They and ε are means over polarisations. The film is free-standing and has that mean ε, and the sunlight is AM1.5G. The sphere is far smaller than the wavelength, and a value for a range is a mean over photon energy.", "These are the figures of the magnetic order that is given, and can change much with that order. The plasma energy and colour can be far off if the moments are false.", "The lowest plasmon is taken as the first energy at which ε₁ rises through zero with an ε₂ under 2, or under 5 if that zero is sharp.", "The remaining notes are on the crystal's structure and ground state.", "r²SCAN puts the magnetic metals Cr, Fe and Co too low in energy beside many of their compounds, so one that has been made can seem unstable, most of all where that element is among its competing phases.", "r²SCAN can give a metal moments that are too large, or that the real one lacks, and can choose the wrong order."], "caution": "The crystal's structure or ground state is in some doubt; see the notes after the results.", "structure": {"cell": {"a": 4.306, "c": 4.073}, "sites": [["Cr", "1a", 0, 0, 0], ["Ni", "2c", "1/3", "2/3", 0], ["Ni", "3g", 0.3444, 0, 0.5]], "relaxed_in": "r²SCAN", "starting_structure": "a calculated one from the Alexandria database"}, "values": {"unscreened_plasma_energy_of_free_electrons_eV": 3.18, "least_unscreened_plasma_energy_over_polarisations_eV": 2.84, "polarisation_of_plasmon_and_onset": "across c", "lowest_plasmon_eV": null, "interband_onset_eV": null, "reflectance_percent": {"450 nm": 59, "550 nm": 63, "633 nm": 69, "650 nm": 68}, "permittivity_at_633_nm": {"ε1": -13, "ε2": 26}, "interband_ε2": {"0.5 eV": 124, "0.75 eV": 78, "1 eV": 74, "1.25 eV": 52, "1.5 eV": 39, "2 eV": 24, "3 eV": 16, "5 eV": 7.6}, "plasmonic_quality_−ε1/ε2_at_633_nm": 0.49, "colour_CIELAB": {"L*": 84, "a*": 3, "b*": 4, "C*": 5}, "sunlight_absorbed_by_an_opaque_piece_percent": 32, "daylight_through_a_10_nm_film_percent": 20, "width_of_hyperbolic_range_eV": 0.0, "absorption_of_a_small_sphere_in_water_um2_per_um3": {"400 to 700 nm": 14, "700 to 1350 nm": 3.0}, "mean_interband_ε2_from_800_to_2500_nm": 69}, "ground_state": {"method": "r²SCAN", "program": "dft", "energy_above_hull_meV_per_atom": 63, "magnetic_order": "ferromagnetic"}, "notes_on_the_results": {"notes": ["The free electrons' plasma energy is 3.18 eV (3.3 across c and 2.8 along c). The plasmon is given for light polarised across c, where the crystal conducts best. That polarisation's ε₁ first rises through zero at 0.73 eV, but with an ε₂ of 68 that is too damped to count as a plasmon. That polarisation has no plasmon up to 24 eV.", "For light polarised across c, the ε₂ of the transitions between bands is already over 1 at 0.3 eV, the lowest energy that is looked at, so no onset is given.", "The absorption of a small sphere of it in water has no strong, clear peak between 0.5 and 5 eV, but rises to 68 μm² per μm³ by 5 eV. The sphere's plasmon needs ε₁ near −3.5 and a small ε₂.", "From 0.74 eV to 1.03 eV, ε₁ is negative for one polarisation and positive for another, and that is the widest of several such stretches. But to count as hyperbolic it has to be larger in size than ε₂ in both, and no such range is 0.05 eV wide. Within that stretch it comes nearest at 0.88 eV, where ε is 11 + 67i across c and −27 + 92i along c.", "The remaining notes are on the crystal's structure and ground state.", "Another structure of this formula, one from Alexandria in space group Cmmm, lies 34 meV per atom below the crystal."]}, "run_times": {"this_property": ["r²SCAN single point with independent-particle optics (6 atoms, 12×12×12 k-mesh, 109 bands, k·p interpolation between the k-points, spin-polarised): 3.2 min on 4 vCPUs (AMD EPYC)."]}}